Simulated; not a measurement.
{"formula": "AmMg3P3", "space_group": "P6_3/mmc", "property": "plasma frequency and Fermi velocity", "method": {"name": "r²SCAN", "program": "The DFT code and BoltzTraP2 26.3.1", "known_error": "In our tests on 28 metals, its plasma frequencies missed the measured ones by 13% in the median and were mostly too high, most of all in the magnets Fe and FeSn, at 1.7 and 2.6 times the measured."}, "notes": ["BoltzTraP2 interpolated the bands from 236 irreducible k-points. The sums over the Fermi surface are at 300 K, without spin–orbit coupling. The plasma frequency is Drude's, unscreened. All electrons are taken to have one mean free path λ, which isn't calculated. Correlations that make electrons heavier are left out.", "In reality an actinide's 5f bands are much changed by spin–orbit coupling and by correlation, which are left out, so these figures are only a rough guide wherever those bands reach the Fermi level.", "These are the figures of the magnetic order that is given, and can change much with that order.", "The remaining notes are on the crystal's structure and ground state.", "Nearly all the compounds of Am from which the hull is built are copies of like elements' compounds, so a missing competing phase is likelier than usual.", "A partly filled 5f shell has several states in r²SCAN, and a calculation can end in one that is up to 0.1 eV per atom above the lowest, with another gap and another ranking of the magnetic orders. In our tests, r²SCAN's volumes for metals with moments on americium ran from 4 to 15% too large. In our tests against measurement, r²SCAN bound trivalent americium too weakly, by about 0.8 eV for each Am atom, and tetravalent by 0.4. So it can make americium divalent where it really isn't.", "The ground state's moments on americium are the spins alone, without the orbital moments that spin–orbit coupling brings. In trivalent americium, the usual kind, the orbital moment cancels the spin, so americium may really have no moment.", "DFT can miss strong correlation in the 5f bands of americium, so the real states at the Fermi level may be quite different.", "r²SCAN can give a metal moments that are too large, or that the real one lacks, and can choose the wrong order."], "caution": "Some of these results are doubtful; see the notes after them.", "values": {"plasma_frequency_eV": 1.71, "rms_fermi_velocity_1e5_m_per_s": 2.31, "resistivity_times_mean_free_path_1e-16_ohm_m2": 45.2, "lowest_plasma_frequency_eV": 0.07, "highest_plasma_frequency_eV": 2.09, "resistivity_times_mean_free_path_along_best_axis_1e-16_ohm_m2": 30.2, "resistivity_times_mean_free_path_along_worst_axis_1e-16_ohm_m2": null}, "structure": {"cell": {"a": 4.214, "c": 20.543}, "sites": [["Am", "2a", 0, 0, 0], ["Mg", "2c", "1/3", "2/3", 0.25], ["Mg", "4f", "1/3", "2/3", 0.6289], ["P", "2d", "1/3", "2/3", 0.75], ["P", "4f", "1/3", "2/3", 0.0788]], "relaxed_in": "r²SCAN", "starting_structure": "a guess, made by putting other elements into another crystal's structure, with its cell estimated from like compounds, by learned potentials and a fit to DFT's volumes"}, "ground_state": {"method": "r²SCAN", "program": "dft", "energy_above_hull_meV_per_atom": 35, "magnetic_order": "antiferromagnetic", "kind_of_order_is_decided_in_this_method": false}, "notes_on_the_results": {"notes": ["The plasma frequency is 2.09 eV in the ab plane and 0.07 along c, with a root mean square of 1.71. On their own k-mesh, these sums have 0.47 states per eV and atom at the Fermi level.", "The resistivity times λ is 30.2 × 10⁻¹⁶ Ω m² in the ab plane and 14000 along c, with a harmonic mean of 45.2. A product of over 999 isn't given as a value, since it is only rough, and the k-mesh's noise can make it far too low.", "A plasma frequency under 0.2 eV may be mostly the k-mesh's noise.", "The remaining notes are on the crystal's structure and ground state.", "The magnetic order is undecided, since the lowest states are too close to rank with confidence.", "Spin–orbit coupling takes the ground state's density of states at the Fermi level from 0.43 to 0.29 per eV per atom."]}, "run_times": {"this_property": ["r²SCAN single point with band energies, 5 runs (14 atoms, 432 k-points, spin-polarised): from 53 s (bands at 42 k-points) to 99 s (bands at 320 k-points) on 16 vCPUs (Intel Xeon), summing to 6.8 min.", "BoltzTraP2, band interpolation and Boltzmann transport, 3 runs (14 atoms, 14 bands): from 4 s (42 irreducible k-points) to 4 s (236 irreducible k-points) on 4 vCPUs (Intel Xeon), summing to 12 s.", "Together these used 1.8 vCPU-hours."]}}